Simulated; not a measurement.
{"fragment": "SiH3Cl", "formula": "SiH3Cl", "covered_by": "Ni*, 24 in the cell, or 22.9 a nm²", "face": "δ-Ni₂Si(100)", "about": "Part of a network of reactions for the thermal atomic layer deposition of Ni2Si on itself. The slab was cut from the crystal at rev-vdW-DF2's lattice (a = 5.016, b = 3.715, c = 7.040 Å), and is 6.9 Å thick, with its lowest 44% of atoms held and Ni outermost. In rev-vdW-DF2 it had the lowest surface energy, by only 1 to 3%, of 57 endings of 9 low-index faces that aren't polar, each in its smallest cell, at chemical potentials midway between those of the film's equilibria with its two neighbouring solids. In rev-vdW-DF2's tests of this slab with Cl, CO and an adatom, a finer k-mesh than the energies' moved an energy of adsorption by up to 0.007 eV (0.5%), a wider cell (where the site was the same) by 0.009 eV (0.7%), and more held layers by 0.07 eV (5.0%), where the percentages are of those energies' mean size. The film is taken to be this form of the crystal, though it may grow in another, or be amorphous.", "method": "Plane-wave PAW DFT in our DFT code. rev-vdW-DF2 made the structures and vibrations, from starts that learned potentials proposed, and r²SCAN+rVV10, optB88-vdW and RPBE are single points on those structures. optB88-vdW is close kin to rev-vdW-DF2, so their agreement shows little. RPBE has no dispersion, so it binds large fragments too weakly, to the slab and to each other. A star marks what is adsorbed. Energies are electronic, with no zero-point energy unless they say so. PET-MAD ran with D3 dispersion. The slab is Ni48Si24, with its lowest 32 atoms held, in a cell of 1.05 nm² by 27.5 Å, with a dipole correction. Its k-mesh is 2×2 shifted for structures and 3×3 for energies, which are extrapolated from a Gaussian smearing of 0.2 eV. Each energy had a search for lower electronic states. rev-vdW-DF2's also tested for a magnet, and the other methods have spin only where it found one. In a bond or a structure the slab's atoms are marked (s) and the layer's (l), and z is from the slab's highest atom under the layer alone. Atoms count as bonded within 1.22 times the sum of their covalent radii plus 0.1 Å, and hollows of different stacking aren't told apart. Wavenumbers are with the slab held still, so by the reduced mass the stretch of a bond to one of its atoms is too low, by up to about half where that atom is much the lighter. The layer is held still too, so the stretch of a heavy atom's bond to one of its light atoms can be several times too low. The layer serves as the surface. Its atoms stay near their places in the lowest arrangement found in which all touch the slab, and none of the slab's moves by over about 1.8 Å. Each energy is taken against that layer alone. Whatever the equation names is added to the whole layer. Whether such a layer would form, or last at a process's temperature, isn't tested here.", "the_layer_alone_in_rev-vdW-DF2": {"copies_by_their_bonds": {"Ni to 1 Ni": 8, "Ni to 3 Ni and 2 Si": 4, "Ni to 3 Ni": 4, "Ni to 1 Ni and 1 Si": 4, "Ni to 4 Ni and 1 Si": 4}, "contacts_of_bonding_length_between_copies": {"Ni–Ni": 72}}, "known_errors": ["Against 9 binding energies of H, O and small molecules on Ru, Rh and Ir, derived from measurements, the mean absolute error was 0.33 eV (29% of the mean size) in rev-vdW-DF2, 0.49 (43%) in r²SCAN+rVV10, 0.33 (29%) in optB88-vdW and 0.29 (25%) in RPBE. In rev-vdW-DF2, all of them were too strong. RPBE's error is mostly that of NH₃ and two alkanes, which it binds too weakly or not at all. In rev-vdW-DF2, 7 differences between them of over 0.2 eV (0.61 on average) were 25% off, and 100% had the right sign. So rev-vdW-DF2 missed our pass mark (0.2 eV and 25%, with differences under 50% off and 85% right in sign). Trends between faces are barely tested. No measured case had a halogen, a precursor or a large ligand, or was on Mo or a compound.", "That check is of clean faces. Among spectators only two values were checked, water's binding among O on Ru and CO's barrier to burning among O on Rh (with 0.44 of a layer, against the measured 0.5), and the mean absolute error was 0.18 eV (20% of the mean size) in rev-vdW-DF2, 0.33 (37%) in r²SCAN+rVV10, 0.18 (21%) in optB88-vdW and 0.27 (30%) in RPBE. These are too few for a pass.", "A lower arrangement may exist. A fragment that is no step's reactant has seldom had such a start.", "Of 161 random states and tops on covered faces, a search twice as long from another seed found one lower by over 0.1 eV for 29 (18%), by 1.12 eV at most, and only a higher one for 25. It found one for 1 of the 2 that had none.", "In 14 random cases with no spin in the narrower cells, VASP's r²SCAN+rVV10 gave the saddles' heights over their two ends within 0.008 eV of this program's on average (1.0% of their mean size), and 0.04 eV at worst."], "search": "The learned potential PET-MAD relaxed 40 starts. The starts brought the free molecule down onto the layer, so a lower form may lie behind a barrier. Another learned potential relaxed the lowest again, with more starts. DFT relaxed 4 of the proposed structures.", "reaction": "SiH3Cl(g) → SiH3Cl*", "its_energy_eV": {"covered": {"rev-vdW-DF2": -1.84, "r²SCAN+rVV10": -1.92, "optB88-vdW": -1.73, "RPBE": -1.04, "range": "0.88 eV, 54% of their mean size (0.19 eV without RPBE)", "signs": "agree"}, "clean": {"rev-vdW-DF2": -1.84, "r²SCAN+rVV10": -2.12, "optB88-vdW": -1.7, "RPBE": -1.07}}, "rise_from_the_clean_face_eV": {"rev-vdW-DF2": 0.01, "r²SCAN+rVV10": 0.2, "optB88-vdW": -0.03, "RPBE": 0.02, "range": "0.23 eV, of values near zero (0.23 eV without RPBE)", "signs": "too near zero to tell"}, "in_rev-vdW-DF2": {"bonded": "Si to 3 Ni; H to 1 Ni (×2)", "bonded_on_the_clean_face": "Si to 2 Ni; H to 1 Ni (×2); Cl to 1 Ni", "bonds_to_the_slab_Å": {"Si1–Ni(l)": [2.27, 2.27, 2.82], "H3–Ni(l)": [1.5], "H4–Ni(l)": [1.5]}, "own_bonds_Å": {"Si1–H2": 1.49, "Si1–H3": 1.88, "Si1–H4": 1.87, "Si1–Cl5": 2.12}, "bader_charge_e": 0.04, "bader_charges_e": {"Si1": 1.92, "H2": -0.62, "H3": -0.26, "H4": -0.26, "Cl5": -0.73}, "work_function_eV": {"the_layer_alone": 4.95, "with_it": 5.39}, "moment_of_the_cell_μB": {"the_layer_alone": 10.81, "with_it": 8.76}, "wavenumbers_cm-1": "26 34 99 190 234 330 359 449 512 682 707 845 1849 1857 2119", "structure_Å": "Si1 0.00 0.00 3.78; H2 0.74 0.76 4.83; H3 -1.22 1.42 3.85; H4 1.40 -1.23 3.86; Cl5 -1.30 -1.30 4.82; Ni(l) -0.82 -0.87 1.22; Ni(l) -1.27 1.25 2.36; Ni(l) 1.31 -1.21 2.37"}, "doubts": ["Some of these results are doubtful; see the notes after them."], "notes_on_the_results": {"doubts": ["SiH3Cl* has a moment in r²SCAN+rVV10 that differs from rev-vdW-DF2's by over 2 μB, so that energy may include the slab's own magnetism.", "In rev-vdW-DF2 3 of 4 starts of SiH3Cl* didn't stay as they were. The lowest of those became SiH* + Cl* + 2 H*, 1.53 eV below the given state, which may be short-lived.", "On PET-MAD 40 of 40 starts of SiH3Cl* broke up, so it may split as it lands. Its state is only the lowest that stayed whole.", "On PET-MAD 8 of 40 starts of SiH3Cl* on the clean face broke up, so it may split as it lands. Its state is only the lowest that stayed whole.", "The layer alone has a moment in r²SCAN+rVV10 that differs from rev-vdW-DF2's by over 2 μB, so that energy may include the slab's own magnetism."]}, "run_times": ["a search for a fragment's layers with the learned potential PET-MAD (97 atoms): 2,556 s on 16 vCPUs (AMD EPYC).", "anneals by molecular dynamics, and relaxations with a learned potential, and not DFT (96 atoms): 114 s on one shared H100.", "relaxations with a learned potential, and not DFT, 2 runs (96 to 101 atoms): 1 to 15 s each on one shared H100.", "rev-vdW-DF2 relaxation of a slab in our DFT code, 8 runs (96 to 101 atoms): 193 to 2,430 s each on 16 vCPUs (AMD EPYC, Intel Xeon).", "rev-vdW-DF2 single point on a slab in our DFT code, with a search for lower electronic states, 3 runs (96 atoms): 281 to 377 s each on 16 vCPUs (AMD EPYC, Intel Xeon).", "a search for a fragment's poses with the learned potential PET-MAD (101 atoms): 489 s on 16 vCPUs (Intel Xeon).", "r²SCAN+rVV10 single point on a slab in our DFT code, with a search for lower electronic states (96 atoms): 3,176 s on 16 vCPUs (Intel Xeon).", "optB88-vdW single point on a slab in our DFT code, with a search for lower electronic states (96 atoms): 814 s on 16 vCPUs (Intel Xeon).", "RPBE single point on a slab in our DFT code, with a search for lower electronic states (96 atoms): 301 s on 16 vCPUs (Intel Xeon).", "rev-vdW-DF2 single point on a slab in our DFT code, with a search for lower electronic states (101 atoms): 217 s on 32 vCPUs (AMD EPYC).", "rev-vdW-DF2 force constants of an adsorbate by finite differences in our DFT code (101 atoms): 999 s on 16 vCPUs (AMD EPYC).", "r²SCAN+rVV10 single point on a slab in our DFT code, with a search for lower electronic states (101 atoms): 903 s on 32 vCPUs (AMD EPYC).", "optB88-vdW single point on a slab in our DFT code, with a search for lower electronic states (101 atoms): 169 s on 32 vCPUs (AMD EPYC).", "RPBE single point on a slab in our DFT code, with a search for lower electronic states (101 atoms): 182 s on 32 vCPUs (AMD EPYC)."]}